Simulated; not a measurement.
{"material": "amorphous SiO₂/largely crystalline HfO₂ with an oxide layer of 75% In and 25% Mg", "family": "dipole layers between amorphous silica and largely crystalline hafnia", "design": {"dopant": "Mg", "codopant": "In", "share": 75}, "added_cations_1e14_per_cm2": {"In": 5.44, "Mg": 1.81}, "method": "Learned potentials made this structure. NEP89 quenched the two films, and PET-MAD relaxed them, and then, with every mass set to 25 u, melted the middle of the stack at 5000 K, held it at 3200 K for 4.5 ps, cooled it to 1400 K in 9 ps and then to 100 K, and relaxed it. r²SCAN at 500 eV (PAW, Γ point, dipole correction) then relaxed it for up to 12 steps, towards 0.12 eV/Å. Atoms tagged 0 stayed where the potentials put them, and those tagged 2 moved as one body. The undoped stacks' and crystalline oxides' values were calculated beforehand in the DFT code, with the same PAW files. A threshold shift is the vacuum step of a blank, which is the same stack with a layer of HfO₂, less this stack's.", "check_against_measurements": "This method missed its check: for six elements, differences between mean shifts were 0.32 V off, where 0.25 was allowed and predicting no change gives 0.44. That supports a large change's direction, and not its size. The other quantities are unchecked. No measured shift was compared for In.", "limits": "There is no silicon channel, gate metal or fixed charge, and the layer was put at the interface by hand. The potentials have no explicit long-range electrostatics. PET-MAD's energies favour large dipoles more than r²SCAN's do, so it probably exaggerates differences between layers. The slab's free faces can set its gap. The melt's height is fixed by an assumed volume for each oxide, which the added thickness mostly repeats.", "note": "This is one small glass. Its step scatters from glass to glass by 0.6 to 1.2 V, depending on the layer, so only the mean of many is a prediction. A state's shares are as the DFT code divides it among the atoms, and another division would give other shares.", "zero_of_the_shifts": "The blank only adds HfO₂ to HfO₂, which should shift nothing, yet its vacuum step lies 0.26 ± 0.05 V from that of the stack with no layer, for an unknown cause. So the zero of these shifts is unsure by about that much, and those from the blank were mostly more negative than the measured ones.", "threshold_shift_of_all_cells_V": {"mean": -0.276, "standard_error": 0.065, "cells": 128, "mean_from_the_stack_with_no_layer": -0.012}, "r2SCAN": {"vacuum_step_hafnia_less_silica_eV": -2.311, "slab_gap_eV": 2.826, "highest_filled_state_shares": {"O": 0.96, "Si": 0.01, "Hf": 0.03, "In": 0.01, "Mg": 0.0}, "lowest_empty_state_shares": {"O": 0.45, "Si": 0.02, "Hf": 0.03, "In": 0.5, "Mg": 0.01}, "threshold_shift_V": 0.453, "largest_force_left_eV_per_angstrom": 0.112, "dopants": {"In": {"effective_coordination_number": 4.83, "oxygen_bond_angstrom": 2.142, "share_of_its_oxygens_on_Si": 0.27, "share_of_its_oxygens_on_Hf": 0.82}, "Mg": {"effective_coordination_number": 4.08, "oxygen_bond_angstrom": 1.991, "share_of_its_oxygens_on_Si": 0.56, "share_of_its_oxygens_on_Hf": 0.89}}, "Si_O_Si_bridges": 42, "oxygens_on_one_Si": 12, "O_O_bonds": 0}, "structure_from_the_learned_potentials": {"cell_angstrom": [10.5, 10.5, 29.0], "elements": "O O Si O Si O O O O O Si Si O O O O O O O Si O O Si O O O O O Si O O O O Si O Si O Si O O Si O O O Si O O O Si O Si Si Si Si Si O O O O O O O O O Si Si Si Si O Si O Si Hf O O O Hf Hf O O O O O O Hf Hf O O O O O O O O O O O O O O O Hf Hf O O Hf Hf O O Hf Hf O O O Hf O O Hf Hf Hf O Hf O O O O O Hf O O Hf Hf O Hf O O O O Hf Hf O O Hf Hf O O In In O O In O O In Mg O In O O O In Mg O", "tags": "0001001101111000001110110011010100000101011001001011111111001111100000001122122121212221211112212222221121111222212211221121211222112111121211121111111111111111111", "positions_angstrom": [[3.497, 2.172, 6.311], [4.709, 10.22, 8.638], [0.591, 2.062, 8.673], [7.39, 2.558, 9.207], [2.102, 1.363, 6.321], [1.678, 7.81, 5.213], [0.876, 2.089, 10.269], [8.331, 2.92, 14.575], [9.574, 1.588, 8.329], [8.392, 0.664, 10.678], [6.842, 3.957, 9.767], [8.602, 5.733, 11.578], [5.523, 3.889, 10.717], [1.025, 2.388, 5.656], [9.637, 4.157, 6.404], [4.038, 8.484, 5.865], [7.383, 0.137, 8.28], [5.687, 0.768, 6.471], [5.22, 7.978, 10.536], [4.191, 4.546, 11.388], [8.038, 4.497, 10.69], [10.448, 8.305, 8.946], [4.62, 1.007, 9.618], [1.937, 1.579, 12.662], [1.365, 6.654, 7.594], [8.922, 6.267, 8.025], [9.634, 6.521, 10.589], [2.425, 7.919, 9.85], [2.509, 8.99, 5.971], [7.79, 8.075, 9.629], [2.26, 10.498, 5.446], [3.221, 1.039, 10.391], [4.19, 7.248, 8.242], [8.236, 1.189, 9.148], [9.948, 6.637, 5.678], [6.011, 10.142, 7.612], [7.526, 5.428, 5.984], [3.932, 7.268, 9.826], [5.747, 3.474, 6.386], [6.976, 9.315, 11.878], [4.978, 2.168, 6.926], [9.358, 5.343, 12.885], [6.06, 2.431, 15.24], [4.911, 2.234, 8.569], [9.001, 5.64, 6.533], [7.279, 6.715, 11.806], [5.216, 6.1, 6.346], [1.629, 1.094, 7.87], [2.245, 2.076, 11.154], [0.963, 3.523, 8.033], [6.802, 7.992, 10.942], [9.193, 7.302, 9.253], [7.044, 0.394, 11.566], [7.308, 1.704, 14.417], [9.055, 6.701, 16.13], [3.786, 5.821, 10.487], [4.384, 4.908, 12.934], [2.945, 3.513, 11.212], [6.573, 4.87, 8.439], [2.074, 9.091, 7.524], [0.574, 1.946, 14.903], [5.757, 0.886, 10.742], [6.459, 10.21, 17.905], [7.017, 1.248, 12.923], [1.944, 1.251, 14.243], [6.244, 4.941, 6.832], [4.938, 7.596, 6.874], [1.471, 7.997, 8.519], [6.199, 8.6, 7.146], [1.042, 6.544, 5.995], [1.518, 5.007, 5.711], [0.704, 3.779, 6.431], [10.107, 3.747, 19.663], [4.325, 2.69, 20.008], [6.353, 6.519, 21.972], [9.853, 3.996, 21.782], [6.124, 3.58, 19.715], [8.103, 5.404, 22.264], [8.098, 9.283, 23.717], [8.164, 2.79, 19.764], [6.353, 3.994, 21.78], [9.651, 6.821, 17.663], [2.852, 6.518, 21.973], [1.982, 8.296, 17.325], [4.602, 5.404, 22.264], [1.101, 0.156, 22.249], [8.106, 6.844, 23.784], [9.161, 10.323, 17.934], [9.852, 1.275, 21.964], [6.631, 4.913, 18.238], [5.186, 10.148, 15.355], [1.618, 10.358, 19.777], [7.556, 7.851, 19.403], [4.6, 9.284, 23.721], [4.602, 6.843, 23.787], [4.568, 7.855, 19.373], [6.35, 9.247, 21.768], [4.601, 4.03, 23.733], [9.853, 6.521, 21.962], [4.6, 1.588, 23.778], [9.853, 9.25, 21.766], [6.353, 7.993, 23.354], [5.042, 6.21, 17.986], [4.528, 0.022, 20.154], [2.852, 9.244, 21.767], [7.134, 3.766, 16.496], [6.8, 9.305, 16.163], [1.4, 2.664, 19.862], [7.837, 0.403, 15.279], [1.101, 5.404, 22.262], [9.853, 7.992, 23.349], [1.103, 4.03, 23.734], [1.102, 1.587, 23.78], [3.022, 2.075, 15.189], [2.852, 7.993, 23.354], [2.851, 1.271, 21.962], [2.91, 7.373, 14.933], [6.14, 9.225, 19.684], [9.852, 2.737, 23.362], [6.352, 2.736, 23.36], [1.906, 4.691, 15.58], [7.848, 1.186, 18.509], [8.101, 4.03, 23.736], [0.911, 1.22, 17.485], [2.85, 3.994, 21.778], [0.59, 8.087, 19.462], [8.632, 2.5, 17.112], [4.6, 0.155, 22.248], [1.097, 6.843, 23.784], [6.352, 1.271, 21.966], [0.547, 9.791, 17.944], [3.033, 1.206, 19.273], [8.102, 1.588, 23.782], [2.817, 4.201, 19.587], [7.697, 0.083, 20.186], [8.483, 5.197, 15.894], [3.133, 2.898, 17.847], [1.101, 9.282, 23.72], [1.546, 2.917, 16.603], [8.102, 0.158, 22.248], [8.687, 5.321, 20.065], [6.128, 2.384, 17.939], [9.334, 7.144, 19.656], [2.852, 2.737, 23.358], [5.168, 5.055, 16.214], [8.024, 7.822, 15.705], [1.099, 8.428, 14.806], [3.713, 5.385, 14.752], [3.531, 0.166, 17.592], [4.725, 5.173, 20.026], [1.312, 6.172, 17.051], [5.399, 7.847, 16.82], [3.059, 5.739, 18.159], [3.66, 8.976, 16.163], [9.586, 4.34, 14.382], [0.463, 4.227, 17.808], [4.644, 1.502, 16.445], [10.478, 9.615, 15.96], [1.052, 5.248, 20.175], [10.485, 6.699, 15.291], [2.628, 8.369, 19.79], [9.66, 0.972, 15.999], [2.233, 10.159, 14.444]]}, "structure_after_r2SCAN": {"cell_angstrom": [10.5, 10.5, 29.0], "elements": "O O Si O Si O O O O O Si Si O O O O O O O Si O O Si O O O O O Si O O O O Si O Si O Si O O Si O O O Si O O O Si O Si Si Si Si Si O O O O O O O O O Si Si Si Si O Si O Si Hf O O O Hf Hf O O O O O O Hf Hf O O O O O O O O O O O O O O O Hf Hf O O Hf Hf O O Hf Hf O O O Hf O O Hf Hf Hf O Hf O O O O O Hf O O Hf Hf O Hf O O O O Hf Hf O O Hf Hf O O In In O O In O O In Mg O In O O O In Mg O", "tags": "0001001101111000001110110011010100000101011001001011111111001111100000001122122121212221211112212222221121111222212211221121211222112111121211121111111111111111111", "positions_angstrom": [[3.497, 2.172, 6.311], [4.709, 10.22, 8.638], [0.591, 2.062, 8.673], [7.386, 2.545, 9.215], [2.102, 1.363, 6.321], [1.678, 7.81, 5.213], [0.883, 2.09, 10.27], [8.41, 2.812, 14.568], [9.574, 1.588, 8.329], [8.41, 0.625, 10.659], [6.834, 3.946, 9.755], [8.574, 5.723, 11.558], [5.508, 3.852, 10.683], [1.025, 2.388, 5.656], [9.637, 4.157, 6.404], [4.038, 8.484, 5.865], [7.383, 0.137, 8.28], [5.687, 0.768, 6.471], [5.198, 7.946, 10.541], [4.199, 4.519, 11.377], [8.031, 4.48, 10.677], [10.448, 8.305, 8.946], [4.634, 1.006, 9.616], [1.933, 1.472, 12.634], [1.365, 6.654, 7.594], [8.922, 6.267, 8.025], [9.611, 6.527, 10.588], [2.417, 7.904, 9.856], [2.509, 8.99, 5.971], [7.771, 8.057, 9.612], [2.26, 10.498, 5.446], [3.239, 1.043, 10.385], [4.19, 7.248, 8.242], [8.236, 1.189, 9.148], [9.948, 6.637, 5.678], [6.011, 10.142, 7.612], [7.526, 5.428, 5.984], [3.918, 7.238, 9.82], [5.747, 3.474, 6.386], [6.98, 9.274, 11.858], [4.978, 2.168, 6.926], [9.317, 5.336, 12.874], [6.172, 2.231, 15.237], [4.911, 2.234, 8.569], [9.001, 5.64, 6.533], [7.244, 6.684, 11.787], [5.216, 6.1, 6.346], [1.629, 1.094, 7.87], [2.248, 2.049, 11.157], [0.963, 3.523, 8.033], [6.781, 7.96, 10.917], [9.187, 7.306, 9.241], [7.064, 0.347, 11.538], [7.433, 1.554, 14.408], [9.206, 6.541, 16.114], [3.767, 5.786, 10.472], [4.495, 4.9, 12.9], [2.941, 3.487, 11.293], [6.573, 4.87, 8.439], [2.074, 9.091, 7.524], [0.659, 1.648, 14.921], [5.772, 0.867, 10.743], [6.627, 9.959, 17.824], [7.099, 1.172, 12.906], [2.016, 1.024, 14.182], [6.244, 4.941, 6.832], [4.938, 7.596, 6.874], [1.471, 7.997, 8.519], [6.199, 8.6, 7.146], [1.042, 6.544, 5.995], [1.518, 5.007, 5.711], [0.704, 3.779, 6.431], [10.214, 3.5, 19.588], [4.434, 2.437, 19.934], [6.492, 6.263, 21.904], [9.992, 3.74, 21.714], [6.24, 3.322, 19.666], [8.242, 5.147, 22.196], [8.238, 9.026, 23.65], [8.28, 2.544, 19.734], [6.492, 3.738, 21.712], [9.84, 6.653, 17.63], [2.992, 6.262, 21.905], [2.208, 8.053, 17.432], [4.741, 5.148, 22.196], [1.24, -0.1, 22.182], [8.245, 6.588, 23.716], [9.342, 10.156, 17.872], [9.991, 1.019, 21.896], [6.772, 4.678, 18.232], [5.264, 9.939, 15.272], [1.744, 10.133, 19.786], [7.712, 7.61, 19.348], [4.739, 9.027, 23.653], [4.742, 6.587, 23.719], [4.751, 7.6, 19.326], [6.489, 8.99, 21.7], [4.74, 3.774, 23.665], [9.992, 6.265, 21.894], [4.739, 1.332, 23.71], [9.992, 8.993, 21.698], [6.492, 7.737, 23.286], [5.199, 5.982, 17.962], [4.657, -0.244, 20.088], [2.992, 8.988, 21.699], [7.248, 3.579, 16.476], [6.875, 9.094, 16.067], [1.519, 2.441, 19.805], [7.964, 0.227, 15.229], [1.24, 5.148, 22.194], [9.992, 7.735, 23.281], [1.242, 3.774, 23.666], [1.241, 1.331, 23.712], [3.11, 1.839, 15.116], [2.992, 7.736, 23.287], [2.99, 1.014, 21.894], [2.993, 7.154, 14.949], [6.296, 8.996, 19.616], [9.991, 2.481, 23.294], [6.491, 2.48, 23.292], [2.063, 4.463, 15.564], [7.977, 0.965, 18.449], [8.24, 3.773, 23.668], [1.145, 0.953, 17.498], [2.99, 3.738, 21.711], [0.726, 7.872, 19.467], [8.799, 2.3, 17.098], [4.74, -0.102, 22.18], [1.236, 6.586, 23.716], [6.491, 1.015, 21.898], [0.7, 9.529, 17.936], [3.132, 0.973, 19.201], [8.241, 1.331, 23.714], [2.935, 3.965, 19.514], [7.838, -0.154, 20.116], [8.56, 5.064, 15.912], [3.248, 2.67, 17.769], [1.24, 9.026, 23.652], [1.631, 2.679, 16.545], [8.241, -0.099, 22.181], [8.843, 5.081, 19.994], [6.261, 2.146, 17.891], [9.494, 6.914, 19.634], [2.991, 2.48, 23.29], [5.335, 4.822, 16.185], [8.209, 7.69, 15.677], [1.2, 8.19, 14.626], [3.849, 5.18, 14.755], [3.691, -0.077, 17.55], [4.85, 4.918, 19.982], [1.471, 5.966, 17.002], [5.536, 7.609, 16.749], [3.22, 5.505, 18.107], [3.764, 8.751, 16.131], [9.575, 4.298, 14.336], [0.597, 4.013, 17.753], [4.729, 1.296, 16.384], [10.7, 9.318, 15.964], [1.179, 5.021, 20.108], [10.61, 6.466, 15.235], [2.801, 8.15, 19.706], [9.804, 0.649, 16.017], [2.324, 9.929, 14.3]]}, "run_times": ["melt and quench of 2 cells with the learned potential PET-MAD, 64 runs (163 atoms): 2,043 to 5,865 s each on 4 vCPUs (AMD EPYC, Intel Xeon).", "r²SCAN relaxation, 128 runs (163 atoms): 87 to 713 s each on 16 vCPUs (AMD EPYC, Intel Xeon).", "HSE06 single point, 4 runs (163 atoms): 634 to 851 s each on 16 vCPUs (AMD EPYC, Intel Xeon)."]}